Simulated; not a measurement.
{"material": "amorphous Ta₅₀Ti₂₆Hf₂₄ oxide", "family": "amorphous high-κ oxides", "design": {"base": "Ta", "second": "Ti", "second_percent": 26, "third": "Hf", "third_percent": 24, "fourth": null, "fourth_percent": 0, "nitrogen": 0}, "nominal_atomic_percent": {"Hf": 7.38, "O": 69.23, "Ta": 15.38, "Ti": 8.0}, "method": "The learned potential PET-MAD-S 1.6 cooled 6 melts of about 104 atoms (starting temperature 3800 to 4500 K) at 85 to 99 K/ps, with its pressure corrected to DFT's, to 45% of their starting temperature, and then to 300 K in a few ps. r²SCAN+rVV10 then relaxed each glass's atoms and volume at 0 K. Springs kept the hot anions from pairing. So fast a quench leaves more disorder than a real glass has, and the composition may really crystallise or unmix. VASP then calculated the cells in r²SCAN+rVV10 at one k-point, without spin. A cell counts as relaxed if no force is over 0.15 eV/Å. A learned potential proposes how the ions follow a strain or a field, and directions in which it slides are pinned. That can leave one cell's modulus a fifth too high. The moduli are Voigt's averages, an upper bound. Neighbours are counted within 1.32 times the cation's usual distance to its three nearest anions, and their means are over the cations. The mean bond length averages each kind of bond's median. The formation energy is from the elements' crystals and molecules, whose runs had their own cutoff and k-meshes, with no correction. The electrons' responses are plain r²SCAN's. The spectrum is of independent electrons on a finer mesh, with the empty bands raised by HSE06's shift. Tauc's line is fitted where α is 30,000 to 200,000 per cm, and no gap is given where it ends well below the cells' lowest transitions. The index is at 633 nm, from ε∞ in a finite field, with that spectrum's dispersion.", "check_against_measurements": {"summary": "Against measurements on dense films and bulk glasses of oxides and oxynitrides, this method's mean error, and its root-mean-square error in a change, were: density 1% low and 5% (45 cases); Young's modulus 18% low and 21% (29 cases); index 1% high and 3% (34 cases); dielectric constant κ 3% low and 37% (76 cases); Tauc gap 13% low and 23% (31 cases, and 1 with no value). Over amorphous materials of all sorts, they were 1% high and 2% for 50 bond lengths, and 1% high and 13% for 53 coordination numbers. No formation energy or thermal conductivity was compared.", "properties": {"density": {"bar": "met", "least_change_taken_as_resolved": "12%"}, "Young's modulus": {"bar": "missed, with an error in a change of 21% (23% among films), against a bar of 11% and 64% for predicting no change", "least_change_taken_as_resolved": "26%"}, "refractive index": {"bar": "missed, with an error in a change of 4.1% among films, against a bar of 3.5% and 19% for predicting no change", "least_change_taken_as_resolved": "7%"}, "dielectric constant κ": {"bar": "missed, with an error in a change of 37% (45% among films), against a bar of 15% and 90% for predicting no change", "least_change_taken_as_resolved": "57%"}, "Tauc gap": {"bar": "missed, with an error in a change of 23%, against a bar of 9% and 39% for predicting no change", "least_change_taken_as_resolved": "26%"}, "mean bond length": {"bar": "missed, with an error in a change of 2.7% among films, against a bar of 2% and 22% for predicting no change", "least_change_taken_as_resolved": "4%"}, "mean coordination number": {"bar": "missed, with an error in a change of 13% (15% among films), against a bar of 10% and 69% for predicting no change", "least_change_taken_as_resolved": "17%"}}}, "density_g_per_cm3": {"mean": 7.34, "standard_error": 0.031, "cells": 5}, "youngs_modulus_gpa": {"mean": 114.575, "standard_error": 3.396, "cells": 4}, "refractive_index": {"mean": 2.194, "standard_error": 0.012, "cells": 4}, "static_dielectric_constant": {"mean": 21.97, "standard_error": 0.637, "cells": 4}, "tauc_gap_ev": {"mean": 4.36, "standard_error": 0.054, "cells": 4}, "mean_coordination": {"mean": 5.937, "standard_error": 0.057, "cells": 5}, "mean_bond_length_angstrom": {"mean": 1.998, "standard_error": 0.002, "cells": 5}, "formation_energy_ev_per_atom": {"mean": -3.244, "standard_error": 0.002, "cells": 5}, "reuss_lower_bound_on_youngs_modulus_gpa": 106.077, "neighbours": {"Hf": {"O": {"number": 6.342, "median_distance_angstrom": 2.101}}, "O": {"Hf": {"number": 0.673, "median_distance_angstrom": 2.101}, "Ta": {"number": 1.318, "median_distance_angstrom": 1.977}, "Ti": {"number": 0.645, "median_distance_angstrom": 1.933}}, "Ta": {"O": {"number": 5.9, "median_distance_angstrom": 1.977}}, "Ti": {"O": {"number": 5.634, "median_distance_angstrom": 1.933}}}, "spectrum": {"note": "Near and below the gap it includes the defect states that so fast a quench leaves.", "photon_energy_ev": [3.4, 3.9, 4.4, 4.9, 5.4, 5.9, 6.4, 6.9, 7.4], "epsilon_2": [0.0, 0.0, 0.057, 0.713, 2.45, 3.943, 4.996, 5.457, 5.632]}, "notes_on_the_results": {"remarks": ["Cell 1 gave no elastic constants. They came out unstable, which this method's noise can cause.", "Cell 5 gave no relaxation. The relaxation stalled.", "HSE06's highest filled and lowest empty levels at Γ, which may be a defect's, lie 4.34, 4.29, 4.11, 4.15 eV apart in the cells. It puts the six levels on each side of the gap 1.18 eV further apart, on average, than r²SCAN does.", "Tauc's line is fitted to the cells' mean r²SCAN spectrum of independent electrons, raised by that much, where α is 30,000 to 200,000 cm⁻¹. α first reaches 10,000 cm⁻¹ at 4.55 eV and 100,000 cm⁻¹ at 5.05 eV.", "The cells' own indices are 2.185, 2.172, 2.192, 2.229, and those cells' mean density is 7.365 g/cm³."]}, "run_times": ["melt and quench on the learned potential PET-MAD-S 1.6 (with VASP's single points, to correct its pressure), 6 runs (101 to 104 atoms): 5,387 to 11,452 s each on 4 vCPUs (AMD EPYC, Intel Xeon).", "r²SCAN+rVV10 relaxation in VASP, 6 runs (101 to 104 atoms): 2,094 to 12,176 s each on 16 vCPUs (AMD EPYC, Intel Xeon).", "r²SCAN response to a field in VASP, 4 runs (101 to 104 atoms): 1,312 to 2,455 s each on 16 vCPUs (AMD EPYC, Intel Xeon).", "r²SCAN+rVV10 force constants in VASP, 4 runs (101 to 104 atoms): 711 to 1,187 s each on 16 vCPUs (AMD EPYC, Intel Xeon).", "r²SCAN+rVV10 elastic constants in VASP, with no result: 1,483 s on 16 vCPUs (AMD EPYC).", "HSE06 levels in VASP, 4 runs (101 to 104 atoms): 214 to 372 s each on 16 vCPUs (AMD EPYC, Intel Xeon).", "r²SCAN optical spectrum in VASP, 4 runs (101 to 104 atoms): 605 to 977 s each on 16 vCPUs (AMD EPYC, Intel Xeon).", "r²SCAN response to a field in VASP (again, by damped steps, as the Born charges had missed their sum rule) (104 atoms): 4,274 s on 16 vCPUs (AMD EPYC).", "r²SCAN+rVV10 elastic constants in VASP, 4 runs (104 atoms): 941 to 1,856 s each on 16 vCPUs (AMD EPYC, Intel Xeon)."]}